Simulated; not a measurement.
{"formula": "Ti3Mn2Ga3", "space_group": "P-62m", "property": "plasma frequency and Fermi velocity", "method": {"name": "r²SCAN", "program": "The DFT code and BoltzTraP2 26.3.1", "known_error": "In our tests on 28 metals, its plasma frequencies missed the measured ones by 13% in the median and were mostly too high, most of all in the magnets Fe and FeSn, at 1.7 and 2.6 times the measured."}, "notes": ["BoltzTraP2 interpolated the bands from 154 irreducible k-points. The sums over the Fermi surface are at 300 K, without spin–orbit coupling. The plasma frequency is Drude's, unscreened. All electrons are taken to have one mean free path λ, which isn't calculated. Correlations that make electrons heavier are left out.", "These are the figures of the magnetic order that is given, and can change much with that order.", "The remaining notes are on the crystal's structure and ground state.", "r²SCAN can give a metal moments that are too large, or that the real one lacks, and can choose the wrong order."], "structure": {"cell": {"a": 6.702, "c": 3.171}, "sites": [["Ti", "3f", 0.4117, 0, 0], ["Mn", "2d", "1/3", "2/3", 0.5], ["Ga", "3g", 0.7623, 0, 0.5]], "relaxed_in": "r²SCAN", "starting_structure": "a calculated one from the Alexandria database"}, "values": {"plasma_frequency_eV": 3.28, "rms_fermi_velocity_1e5_m_per_s": 4.08, "resistivity_times_mean_free_path_1e-16_ohm_m2": 20.0, "lowest_plasma_frequency_eV": 2.3, "highest_plasma_frequency_eV": 4.65, "resistivity_times_mean_free_path_along_best_axis_1e-16_ohm_m2": 10.7, "resistivity_times_mean_free_path_along_worst_axis_1e-16_ohm_m2": 35.5, "spin_polarisation_of_current_percent": 58}, "ground_state": {"method": "r²SCAN", "program": "dft", "energy_above_hull_meV_per_atom": 109, "magnetic_order": "ferrimagnetic"}, "notes_on_the_results": {"notes": ["The plasma frequency is 2.30 eV in the ab plane and 4.65 along c, with a root mean square of 3.28.", "The resistivity times λ is 35.5 × 10⁻¹⁶ Ω m² in the ab plane and 10.7 along c, with a harmonic mean of 20.0.", "The mean plasma frequency is 2.91 eV for the majority spin and 1.50 eV for the minority spin, which add in squares. In these sums the two spins have 0.29 and 0.09 states per eV and atom, with root-mean-square velocities of 4.13 and 3.90 × 10⁵ m/s. With one relaxation time, the current's spin polarisation is 58%, in favour of the majority spin."]}, "run_times": {"this_property": ["r²SCAN single point with band energies, 3 runs (8 atoms, 1,024 k-points, spin-polarised): from 11 s (bands at 64 k-points) to 35 s (bands at 320 k-points) on 16 vCPUs, summing to 61 s.", "BoltzTraP2, band interpolation and Boltzmann transport, 2 runs (8 atoms): 6 s (11 bands, 64 irreducible k-points) and 7 s (12 bands, 154 irreducible k-points) on 4 vCPUs (Intel Xeon).", "Together these used 17 vCPU-minutes."]}}